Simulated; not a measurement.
{"material": "amorphous SiO₂/largely crystalline HfO₂ with an oxide layer of 75% Ac and 25% Pm", "family": "dipole layers between amorphous silica and largely crystalline hafnia", "design": {"dopant": "Ac", "codopant": "Pm", "share": 25}, "added_cations_1e14_per_cm2": {"Ac": 5.44, "Pm": 1.81}, "method": "Learned potentials made this structure. NEP89 quenched the two films, and PET-MAD relaxed them, and then, with every mass set to 25 u, melted the middle of the stack at 5000 K, held it at 3200 K for 4.5 ps, cooled it to 1400 K in 9 ps and then to 100 K, and relaxed it. r²SCAN in our DFT code at 500 eV (PAW, Γ point, dipole correction) then relaxed it for up to 12 steps, towards 0.12 eV/Å. Atoms tagged 0 stayed where the potentials put them, and those tagged 2 moved as one body. The undoped stacks' and crystalline oxides' values were calculated beforehand in our DFT code, with the same PAW files. A threshold shift is the vacuum step of a blank, which is the same stack with a layer of HfO₂, less this stack's. The learned potential is poor for open 4f shells, so it melted La in place of Pm, and only the DFT relaxation tells the two apart. There Pm is trivalent, with its 4f electrons held in the core, so their levels are left out of the gap.", "check_against_measurements": "This method missed its check: for six elements, differences between mean shifts were 0.32 V off, where 0.25 was allowed and predicting no change gives 0.44. That supports a large change's direction, and not its size. The other quantities are unchecked. No measured shift was compared for Ac. No measured shift was compared for Pm.", "limits": "There is no silicon channel, gate metal or fixed charge, and the layer was put at the interface by hand. The potentials have no explicit long-range electrostatics. PET-MAD's energies favour large dipoles more than r²SCAN's do, so it probably exaggerates differences between layers. The slab's free faces can set its gap. The melt's height is fixed by an assumed volume for each oxide, which the added thickness mostly repeats.", "note": "This is one small glass. Its step scatters from glass to glass by 0.6 to 1.2 V, depending on the layer, so only the mean of many is a prediction. A state's shares are as our DFT code divides it among the atoms, and another division would give other shares.", "caution": "Some of these results are doubtful; see the notes after them.", "zero_of_the_shifts": "The blank only adds HfO₂ to HfO₂, which should shift nothing, yet its vacuum step lies 0.26 ± 0.05 V from that of the stack with no layer, for an unknown cause. So the zero of these shifts is unsure by about that much, and those from the blank were mostly more negative than the measured ones.", "threshold_shift_of_all_cells_V": {"mean": -0.536, "standard_error": 0.059, "cells": 127, "mean_from_the_stack_with_no_layer": -0.267}, "r2SCAN": {"vacuum_step_hafnia_less_silica_eV": -2.096, "slab_gap_eV": 3.575, "highest_filled_state_shares": {"Si": 0.04, "O": 0.95, "Hf": 0.0, "Ac": 0.01, "Pm": 0.0}, "lowest_empty_state_shares": {"Si": 0.0, "O": 0.39, "Hf": 0.61, "Ac": 0.0, "Pm": 0.0}, "threshold_shift_V": 0.231, "largest_force_left_eV_per_angstrom": 0.115, "dopants": {"Ac": {"effective_coordination_number": 5.85, "oxygen_bond_angstrom": 2.556, "share_of_its_oxygens_on_Si": 0.56, "share_of_its_oxygens_on_Hf": 0.41}, "Pm": {"effective_coordination_number": 4.97, "oxygen_bond_angstrom": 2.377, "share_of_its_oxygens_on_Si": 0.45, "share_of_its_oxygens_on_Hf": 0.45}}, "Si_O_Si_bridges": 43, "oxygens_on_one_Si": 11, "O_O_bonds": 0}, "structure_from_the_learned_potentials": {"cell_angstrom": [10.5, 10.5, 30.0], "elements": "Si O O O O Si O Si O O O O O O O O Si O O O O Si Si O Si Si Si Si O O O O O O O O O Si O O O Si Si O O O Si O Si Si Si Si O O Si O O O O O O O Si Si O O Si Si O Si O O O O O O O Hf O O O O O O Hf Hf Hf Hf Hf Hf Hf O O Hf Hf Hf Hf Hf Hf Hf Hf Hf Hf O O O O O Hf O O O Hf O O Hf O O O O O O O O O O O O O Hf O O Hf O O O O O Hf O O O O O O Ac O Ac O Ac Pm O O O O Ac Pm O O O Ac O Ac O", "tags": "00000110011001011111111110001000100000011011111001110100100101001111111022111212111212111222212111111221221221112122111222122212221122221112211211111111111111111111", "positions_angstrom": [[9.438, 1.567, 7.47], [3.667, 6.087, 7.63], [10.252, 8.343, 5.85], [7.912, 2.169, 7.623], [0.241, 3.894, 8.751], [8.329, 4.494, 13.944], [9.01, 8.94, 14.541], [0.986, 3.529, 7.378], [6.335, 0.138, 7.385], [1.025, 6.659, 9.894], [3.776, 2.075, 10.905], [3.45, 8.221, 9.153], [4.907, 9.695, 5.493], [1.114, 1.235, 11.443], [9.073, 8.654, 8.349], [4.225, 9.212, 13.339], [5.118, 5.154, 13.887], [6.263, 2.002, 11.992], [3.928, 4.016, 14.145], [2.14, 9.796, 14.93], [5.154, 10.333, 11.105], [8.789, 5.987, 11.5], [8.389, 10.125, 13.604], [8.761, 3.179, 13.2], [0.128, 5.333, 9.6], [6.342, 1.71, 7.74], [2.511, 9.424, 8.563], [1.383, 8.343, 6.053], [8.784, 5.885, 13.157], [2.467, 2.821, 7.5], [5.47, 8.047, 7.433], [5.261, 2.635, 6.924], [8.1, 0.808, 14.72], [9.355, 0.16, 6.69], [1.267, 4.969, 6.704], [10.402, 2.577, 6.614], [9.43, 6.233, 9.09], [3.481, 10.419, 5.905], [10.253, 1.352, 8.864], [2.286, 10.361, 9.825], [9.132, 7.506, 11.121], [2.72, 5.62, 6.383], [5.846, 6.367, 11.149], [2.036, 3.452, 12.398], [5.977, 1.785, 9.367], [5.954, 7.883, 11.701], [2.524, 1.988, 11.913], [7.583, 8.795, 6.104], [6.082, 9.27, 6.569], [5.309, 1.458, 10.816], [5.533, 9.302, 12.284], [9.903, 7.79, 9.608], [2.229, 6.995, 5.619], [0.101, 9.202, 10.24], [9.071, 9.065, 6.761], [2.196, 9.582, 5.334], [3.066, 1.082, 13.195], [1.453, 8.596, 7.659], [3.56, 4.339, 5.717], [7.262, 5.574, 11.103], [3.37, 10.364, 7.545], [9.852, 4.782, 11.021], [4.518, 7.212, 8.442], [3.714, 2.834, 6.403], [1.772, 9.403, 12.308], [1.576, 3.25, 15.03], [2.745, 9.981, 13.455], [2.215, 4.162, 13.863], [4.988, 5.624, 12.343], [1.181, 10.096, 10.951], [5.253, 6.403, 9.661], [3.457, 1.497, 5.474], [0.333, 9.837, 22.639], [3.837, 2.063, 22.847], [7.517, 3.591, 18.873], [9.047, 3.45, 20.988], [6.949, 0.995, 19.249], [7.336, 0.591, 24.228], [5.654, 3.445, 20.837], [7.332, 9.837, 22.641], [3.711, 3.614, 19.08], [9.116, 5.979, 20.719], [2.064, 3.461, 21.026], [5.584, 6.998, 24.659], [7.398, 4.829, 20.564], [3.835, 0.589, 24.226], [9.138, 2.151, 19.161], [7.502, 10.037, 20.575], [2.012, 7.338, 19.014], [2.084, 8.428, 23.124], [9.084, 3.181, 23.143], [9.082, 4.555, 24.613], [2.085, 1.741, 24.663], [9.18, 7.355, 19.157], [5.584, 8.428, 23.123], [0.378, 10.018, 20.458], [2.126, 2.138, 19.412], [5.595, 2.533, 18.954], [5.588, 7.496, 19.262], [3.85, 4.952, 20.582], [3.689, 9.956, 20.511], [7.333, 5.848, 24.238], [3.833, 5.848, 24.237], [5.572, 8.992, 20.863], [9.083, 6.997, 24.659], [5.582, 9.802, 24.59], [7.46, 8.768, 19.049], [2.082, 4.555, 24.612], [5.585, 3.18, 23.144], [5.921, 7.609, 17.247], [5.584, 6.068, 20.803], [3.773, 8.747, 18.841], [0.334, 5.847, 24.236], [3.959, 6.196, 18.809], [3.832, 4.588, 22.658], [0.335, 0.591, 24.227], [2.101, 5.977, 20.601], [9.162, 0.72, 20.613], [0.336, 8.66, 18.917], [0.333, 4.589, 22.657], [5.584, 4.556, 24.612], [7.334, 4.59, 22.657], [2.079, 8.639, 20.873], [0.334, 2.066, 22.848], [9.087, 9.8, 24.592], [2.083, 6.997, 24.657], [0.324, 6.096, 18.855], [3.834, 7.311, 22.842], [0.333, 7.311, 22.84], [9.084, 8.427, 23.124], [8.922, 7.352, 17.09], [0.324, 3.372, 19.061], [2.086, 3.18, 23.143], [9.085, 1.74, 24.665], [7.334, 7.311, 22.841], [7.336, 2.066, 22.849], [0.527, 0.864, 18.859], [5.459, 3.432, 17.079], [0.325, 4.795, 20.522], [5.587, 1.74, 24.666], [2.085, 9.802, 24.592], [2.323, 2.253, 17.372], [9.133, 8.696, 20.945], [3.829, 9.836, 22.639], [6.759, 9.814, 13.219], [3.191, 4.449, 16.849], [6.607, 4.416, 14.151], [7.645, 9.804, 16.783], [4.147, 1.107, 19.437], [0.638, 1.332, 16.157], [6.033, 1.69, 14.376], [4.956, 6.171, 15.123], [7.294, 6.215, 19.001], [9.161, 0.174, 12.331], [8.994, 1.439, 17.296], [9.148, 2.106, 10.968], [7.035, 5.395, 16.854], [2.101, 7.102, 16.951], [5.554, 10.482, 15.873], [8.865, 4.876, 15.435], [4.053, 8.421, 16.069], [2.059, 0.664, 20.843], [10.44, 7.004, 15.266], [1.781, 5.668, 14.131]]}, "structure_after_r2SCAN": {"cell_angstrom": [10.5, 10.5, 30.0], "elements": "Si O O O O Si O Si O O O O O O O O Si O O O O Si Si O Si Si Si Si O O O O O O O O O Si O O O Si Si O O O Si O Si Si Si Si O O Si O O O O O O O Si Si O O Si Si O Si O O O O O O O Hf O O O O O O Hf Hf Hf Hf Hf Hf Hf O O Hf Hf Hf Hf Hf Hf Hf Hf Hf Hf O O O O O Hf O O O Hf O O Hf O O O O O O O O O O O O O Hf O O Hf O O O O O Hf O O O O O O Ac O Ac O Ac Pm O O O O Ac Pm O O O Ac O Ac O", "tags": "00000110011001011111111110001000100000011011111001110100100101001111111022111212111212111222212111111221221221112122111222122212221122221112211211111111111111111111", "positions_angstrom": [[9.438, 1.567, 7.47], [3.667, 6.087, 7.63], [10.252, 8.343, 5.85], [7.912, 2.169, 7.623], [0.241, 3.894, 8.751], [8.414, 4.511, 13.812], [9.183, 8.929, 14.196], [0.986, 3.529, 7.378], [6.335, 0.138, 7.385], [1.061, 6.676, 9.785], [3.772, 2.102, 10.706], [3.45, 8.221, 9.153], [4.907, 9.695, 5.493], [1.084, 1.345, 11.317], [9.073, 8.654, 8.349], [4.291, 9.305, 13.129], [5.233, 5.158, 13.74], [6.165, 2.074, 11.993], [4.043, 4.028, 13.944], [2.278, 9.841, 14.786], [5.246, 10.386, 10.921], [8.838, 6.029, 11.395], [8.534, 10.131, 13.306], [8.785, 3.173, 13.088], [0.163, 5.348, 9.567], [6.342, 1.71, 7.74], [2.511, 9.424, 8.563], [1.383, 8.343, 6.053], [8.832, 5.914, 13.048], [2.467, 2.821, 7.5], [5.47, 8.047, 7.433], [5.261, 2.635, 6.924], [8.341, 0.804, 14.445], [9.355, 0.16, 6.69], [1.267, 4.969, 6.704], [10.402, 2.577, 6.614], [9.43, 6.233, 9.09], [3.481, 10.419, 5.905], [10.253, 1.352, 8.864], [2.287, 10.399, 9.794], [9.174, 7.561, 11.077], [2.72, 5.62, 6.383], [5.919, 6.409, 11.051], [2.13, 3.558, 12.161], [6.06, 1.873, 9.358], [6.027, 7.94, 11.543], [2.522, 2.054, 11.723], [7.583, 8.795, 6.104], [6.082, 9.27, 6.569], [5.304, 1.522, 10.759], [5.625, 9.375, 12.112], [9.944, 7.806, 9.568], [2.229, 6.995, 5.619], [0.172, 9.19, 10.128], [9.071, 9.065, 6.761], [2.196, 9.582, 5.334], [3.045, 1.162, 13.02], [1.453, 8.596, 7.659], [3.56, 4.339, 5.717], [7.324, 5.602, 10.987], [3.37, 10.364, 7.545], [9.932, 4.822, 11.003], [4.518, 7.212, 8.442], [3.714, 2.834, 6.403], [1.724, 9.498, 12.232], [1.663, 3.445, 14.808], [2.807, 10.057, 13.282], [2.351, 4.268, 13.606], [5.064, 5.683, 12.232], [1.11, 10.198, 10.878], [5.29, 6.372, 9.587], [3.457, 1.497, 5.474], [0.646, 9.889, 22.285], [4.15, 2.115, 22.493], [7.802, 3.622, 18.529], [9.352, 3.479, 20.656], [7.217, 1.052, 18.994], [7.649, 0.643, 23.873], [5.947, 3.482, 20.494], [7.645, 9.889, 22.286], [4.025, 3.65, 18.733], [9.405, 5.994, 20.375], [2.369, 3.485, 20.674], [5.897, 7.05, 24.304], [7.692, 4.852, 20.206], [4.148, 0.641, 23.872], [9.41, 2.18, 18.818], [7.808, 10.079, 20.232], [2.297, 7.364, 18.701], [2.397, 8.48, 22.769], [9.398, 3.233, 22.789], [9.396, 4.607, 24.258], [2.398, 1.793, 24.309], [9.469, 7.372, 18.814], [5.897, 8.48, 22.769], [0.683, 10.057, 20.101], [2.446, 2.148, 19.042], [5.883, 2.567, 18.571], [5.9, 7.534, 18.942], [4.165, 4.984, 20.226], [3.997, 9.998, 20.154], [7.646, 5.899, 23.883], [4.146, 5.9, 23.883], [5.871, 9.027, 20.537], [9.396, 7.049, 24.304], [5.896, 9.854, 24.236], [7.767, 8.788, 18.749], [2.395, 4.607, 24.258], [5.898, 3.232, 22.79], [6.212, 7.675, 16.938], [5.898, 6.111, 20.495], [4.059, 8.794, 18.503], [0.647, 5.899, 23.882], [4.274, 6.24, 18.514], [4.145, 4.64, 22.304], [0.648, 0.643, 23.872], [2.397, 5.993, 20.27], [9.475, 0.746, 20.263], [0.636, 8.674, 18.603], [0.646, 4.641, 22.302], [5.897, 4.608, 24.257], [7.648, 4.642, 22.303], [2.396, 8.675, 20.55], [0.647, 2.118, 22.493], [9.4, 9.852, 24.237], [2.396, 7.049, 24.302], [0.616, 6.114, 18.531], [4.147, 7.363, 22.487], [0.646, 7.363, 22.485], [9.397, 8.478, 22.769], [9.174, 7.403, 16.794], [0.611, 3.396, 18.69], [2.399, 3.232, 22.789], [9.398, 1.792, 24.311], [7.647, 7.362, 22.486], [7.649, 2.117, 22.494], [0.842, 0.889, 18.521], [5.787, 3.464, 16.71], [0.626, 4.809, 20.153], [5.9, 1.792, 24.311], [2.398, 9.854, 24.237], [2.664, 2.237, 17.033], [9.447, 8.73, 20.622], [4.142, 9.888, 22.284], [6.874, 9.865, 13.022], [3.391, 4.549, 16.532], [6.713, 4.434, 14.001], [7.913, 9.759, 16.438], [4.446, 1.14, 19.089], [0.874, 1.402, 15.824], [6.356, 1.804, 14.281], [5.119, 6.146, 15.005], [7.565, 6.231, 18.662], [9.249, 0.174, 11.997], [9.226, 1.391, 17.024], [9.043, 2.228, 10.782], [7.163, 5.477, 16.547], [2.376, 7.114, 16.676], [5.785, 10.612, 15.687], [8.959, 4.868, 15.294], [4.278, 8.559, 15.832], [2.371, 0.69, 20.499], [10.645, 7.014, 14.924], [2.01, 5.805, 13.804]]}, "notes_on_the_results": {"known_limit": "Where our DFT code holds a lanthanide's 4f shell in the core, it uses pslibrary's PAW files with an added f projector. That projector was set by agreement with VASP, so a repeat in VASP isn't wholly independent. "}, "run_times": ["melt and quench of 2 cells with the learned potential PET-MAD, 64 runs (164 atoms): 2,032 to 6,404 s each on 4 vCPUs (AMD EPYC, Intel Xeon).", "r²SCAN relaxation in our DFT code, 127 runs (164 atoms): 385 to 2,608 s each on 16 vCPUs (AMD EPYC, Intel Xeon).", "HSE06 single point in our DFT code, 4 runs (164 atoms): 927 to 1,540 s each on 16 vCPUs (AMD EPYC)."]}